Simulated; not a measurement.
{"formula": "FeCr2O4", "space_group": "I4_1/amd", "property": "the elastic constants, and the bulk, shear and Young's moduli", "method": {"name": "small strains, starting from the crystal as relaxed in PBE+U (U = 3.5 eV on Fe and 2.8 eV on Cr)", "program": "our DFT code", "run_in": "PBE+U", "as_run": ["Our DFT code strained the relaxed crystal, in PBE+U."], "by_quantity": ["elastic constant C₁₁, elastic constant C₁₂, elastic constant C₁₃, elastic constant C₃₃, elastic constant C₄₄, elastic constant C₆₆: PBE+U; in the listed cell's axes, as a mean over any domains of the calculated I4_1/amd structure"], "in_general": "The cell is strained slightly along each independent direction, its atoms are relaxed, and the elastic constants are read from the stresses, in the ground state's own method and magnetic order. The moduli are Hill's means for a dense polycrystal at 0 K. They say how a perfect crystal gives at first, and nothing of when it yields or breaks. Our DFT code, VASP or ABINIT gives the forces and stresses, and our own scripts fit the constants to them. Outside our DFT code they also relax the atoms, and they correct VASP's stress for its cutoff."}, "notes": ["Our DFT code strained the relaxed crystal, in PBE+U."], "structure": {"origin_choice": 2, "cell": {"a": 5.963, "c": 8.593}, "sites": [["Fe", "4a", 0, 0.75, 0.125], ["Cr", "8d", 0, 0, 0.5], ["O", "16h", 0, 0.0237, 0.2656]], "relaxed_in": "PBE+U (U = 3.5 eV on Fe and 2.8 eV on Cr)", "starting_structure": "a measured one from the Crystallography Open Database"}, "values": {"bulk_modulus_in_GPa": 171, "shear_modulus_in_GPa": 68, "Young's_modulus_in_GPa": 180}, "notes_on_the_results": {"notes": ["Elastic constants in GPa (atoms relaxed under strains of about 1%, x along a and y in the plane of a and b): C₁₁ = 271, C₁₂ = 98.7, C₁₃ = 136, C₃₃ = 255, C₄₄ = 85.7, C₆₆ = 42.3.", "A polycrystal, by Hill's mean: bulk modulus 171 GPa, shear modulus 68.1 GPa, Young's modulus 180 GPa, Poisson's ratio 0.32."]}, "run_times": {"this_calculation": ["Our DFT code, PBE+U relaxation in a fixed cell for the elastic constants, 4 runs (14 atoms, 5×5×5 k-mesh, spin-polarised): from 15 s (4 steps) to 32 s (5 steps) on 16 vCPUs (AMD EPYC), summing to 1.7 min.", "Our DFT code, PBE+U relaxation in a fixed cell for the elastic constants (14 atoms, 5×5×5 k-mesh, spin-polarised, 1 step): 13 s on 4 vCPUs (Intel Xeon).", "Together these used 28 vCPU-minutes."]}}